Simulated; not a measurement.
{"formula": "TiPdPtCu", "space_group": "I-4m2", "property": "plasma frequency and Fermi velocity", "method": {"name": "r²SCAN", "program": "The DFT code and BoltzTraP2 26.3.1", "known_error": "In our tests on 28 metals, its plasma frequencies missed the measured ones by 13% in the median and were mostly too high, most of all in the magnets Fe and FeSn, at 1.7 and 2.6 times the measured."}, "notes": ["BoltzTraP2 interpolated the bands from 301 irreducible k-points. The sums over the Fermi surface are at 300 K, without spin–orbit coupling. The plasma frequency is Drude's, unscreened. All electrons are taken to have one mean free path λ, which isn't calculated. Correlations that make electrons heavier are left out."], "values": {"plasma_frequency_eV": 4.36, "rms_fermi_velocity_1e5_m_per_s": 4.87, "resistivity_times_mean_free_path_1e-16_ohm_m2": 13.3, "lowest_plasma_frequency_eV": 3.52, "highest_plasma_frequency_eV": 5.68, "resistivity_times_mean_free_path_along_best_axis_1e-16_ohm_m2": 7.85, "resistivity_times_mean_free_path_along_worst_axis_1e-16_ohm_m2": 20.5}, "structure": {"cell": {"a": 3.92, "c": 7.366}, "sites": [["Ti", "2a", 0, 0, 0], ["Pd", "2c", 0, 0.5, 0.25], ["Pt", "2d", 0, 0.5, 0.75], ["Cu", "2b", 0, 0, 0.5]], "relaxed_in": "r²SCAN", "starting_structure": "a calculated one from the Alexandria database"}, "ground_state": {"method": "r²SCAN", "program": "dft", "energy_above_hull_meV_per_atom": 0, "magnetic_order": "none"}, "notes_on_the_results": {"notes": ["The plasma frequency is 3.52 eV in the ab plane and 5.68 along c, with a root mean square of 4.36. On their own k-mesh, these sums have 0.43 states per eV and atom at the Fermi level.", "The resistivity times λ is 20.5 × 10⁻¹⁶ Ω m² in the ab plane and 7.85 along c, with a harmonic mean of 13.3."]}, "run_times": {"this_property": ["r²SCAN single point with band energies, 3 runs (4 atoms, 800 k-points): from 13 s (bands at 163 k-points) to 21 s (bands at 301 k-points) on 4 vCPUs (AMD EPYC), summing to 52 s.", "BoltzTraP2, band interpolation and Boltzmann transport, 2 runs (4 atoms, 3 bands): 7 s (163 irreducible k-points) and 8 s (301 irreducible k-points) on 4 vCPUs (AMD EPYC).", "Together these used 4.5 vCPU-minutes."]}}